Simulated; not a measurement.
{"formula": "La4InSnO", "space_group": "Cmcm", "property": "a calculation that gave no result", "of": {"calculation": "magnetocrystalline anisotropy", "settings": {"functional": "r2SCAN", "self-consistent": false}}, "method": {"name": "magnetocrystalline anisotropy, for the crystal as relaxed in r²SCAN", "program": "dft"}, "caution": "The crystal's structure or ground state is in some doubt; see the notes after the results.", "structure": {"cell": {"a": 6.893, "b": 17.795, "c": 6.882}, "sites": [["La", "4c", 0, 0.0652, 0.25], ["La", "4c", 0, 0.4213, 0.25], ["La", "8d", 0.25, 0.25, 0], ["In", "4c", 0, 0.8851, 0.25], ["Sn", "4c", 0, 0.6114, 0.25], ["O", "4c", 0, 0.2728, 0.25]], "relaxed_in": "r²SCAN", "starting_structure": "a calculated one from the Alexandria database"}, "ground_state": {"method": "r²SCAN", "program": "dft", "energy_above_hull_meV_per_atom": 71, "magnetic_order": "ferromagnetic"}, "notes_on_the_results": {"notes": ["The anisotropy is not settled, since the spins' response to spin–orbit coupling could not be solved.", "The remaining notes are on the crystal's structure and ground state.", "DFT often gives a metal weak moments that the real one lacks, so this one's may not be real."]}, "run_times": {"this_calculation": ["r²SCAN single point with force-theorem magnetic anisotropy, stopped by an error (14 atoms, 162 k-points, spin-polarised): 82 s on 16 vCPUs (AMD EPYC)."]}}